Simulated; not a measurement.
{"formula": "Ba2B2O5", "space_group": "P-1", "property": "large polarons", "method": {"name": "r²SCAN, by Fröhlich's model and Feynman's solution of it, from the band masses, the Born charges and the vibrations at Γ", "program": "dft", "known_error": "In our tests on six simple semiconductors and halides, the electrons' coupling lay within 20% of the value that follows from measurements in five (listed by Devreese, arXiv:cond-mat/0004497) and was half of it in CuCl (whose measured phonon we took from memory), and holes, edges of d or f bands and compounds of Pb, Bi or Po weren't tested."}, "notes": ["Masses are in electron masses, at the polar phonons' energy from each band edge, and α is the Fröhlich coupling. The model leaves out short-range forces, which can trap a carrier whatever its α.", "Here k is in the reciprocal vectors of the cell that is given.", "The remaining notes are on the crystal's structure and ground state.", "The gap in r²SCAN is typically 20 to 30% too narrow, by our tests."], "structure": {"cell": {"a": 4.341, "b": 6.446, "c": 10.413, "alpha": 77.23, "beta": 88.77, "gamma": 86.83}, "sites": [["Ba", "2i", 0.2163, 0.1831, 0.0754], ["Ba", "2i", 0.2611, 0.7221, 0.5905], ["B", "2i", 0.3088, 0.6259, 0.2064], ["B", "2i", 0.3343, 0.1422, 0.6822], ["O", "2i", 0.1973, 0.4285, 0.2444], ["O", "2i", 0.2271, 0.1572, 0.5583], ["O", "2i", 0.285, 0.9764, 0.7841], ["O", "2i", 0.2873, 0.7509, 0.0836], ["O", "2i", 0.4715, 0.6894, 0.3088]], "relaxed_in": "r²SCAN", "starting_structure": "a calculated one from the Materials Project"}, "values": {"electron_frohlich_coupling": 3.23, "electron_polaron_binding_meV": 157, "electron_polaron_mass_m_e": 1.1, "hole_frohlich_coupling": 9.28, "hole_polaron_binding_meV": null, "hole_polaron_mass_m_e": null, "mean_longitudinal_polar_phonon_meV": 46}, "ground_state": {"method": "r²SCAN", "program": "dft", "energy_above_hull_meV_per_atom": 9, "magnetic_order": "none"}, "notes_on_the_results": {"notes": ["ε∞ is 2.87 and ε₀ is 9.23, and 1/ε∞ − 1/ε₀, as a mean over directions, is 0.239. The longitudinal polar modes that screen most lie between 24 and 171 meV. One mean stands for them only roughly.", "Electrons, at Γ: the conductivity mass is 0.56, and α uses ⟨√m⟩² = 0.55. Summed over the polar modes, α is 3.23, and with a mean phonon of 46 meV the length √(ħ/2mω) is 12.2 Å. The polaron is bound by 157 meV, and its mass is 1.1.", "Holes, at the zone-boundary point k = (0, 0.5, 0): the conductivity mass is 4.3, and α uses ⟨√m⟩² = 4.5. Summed over the polar modes, α is 9.28, and with a mean phonon of 46 meV the length √(ħ/2mω) is 4.3 Å. The polaron is bound by 553 meV, and its mass is 510. With the band's anisotropy, the coupling adds to the polaron's mass, to first order, as α = 11.58 would in a round band. By direction and band, the masses run from about 2.0 to 25 or more, so one mass stands for them only roughly. The polaron's binding and mass count as no value, since so strongly coupled a carrier may well trap itself and hop, which a large polaron's model doesn't describe. Many carriers would lie further from the edge than the band was followed, so the conductivity mass and the polaron's mass are rough.", "Each band within 0.12 eV of an edge is calculated out to 0.4 Å⁻¹ from it, and interpolated smoothly between the calculated directions. The conductivity mass is from the carriers' mean squared speed in those bands, by Boltzmann's weights. Their kT is set to two fifths of the phonons' energy, so that a parabolic band's current would be carried at that energy.", "For the coupling and the range of masses, a band is taken as a parabola in each direction, which understates α and the polaron's mass where it flattens further out. Where it doesn't reach the phonons' energy, the parabola is fitted where it comes nearest to that, and is rough. In the coupling, a split-off band counts by its Boltzmann factor at 300 K, or is left out if it's over 0.04 eV away and flat in some direction. A polaron's mass is the conductivity mass times the factor that Feynman's whole solution gives for the ellipsoid that best fits its band."]}, "run_times": {"this_property": ["r²SCAN DFPT Γ-point phonons, permittivity and Born charges with their ground state (18 atoms, 36 k-points, further k-points of its own for the field's response): 26 s on 16 vCPUs (AMD EPYC).", "r²SCAN single point with band energies, 2 runs (18 atoms, 36 k-points, bands at 189 k-points): 8 to 9 s each on 16 vCPUs (AMD EPYC).", "Together these used 11 vCPU-minutes."]}}